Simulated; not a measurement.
{"material": "amorphous SiO₂ on monolayer MoTe₂", "family": "amorphous insulators on monolayer channels", "design": {"channel": "MoTe2", "host": "Si", "guest": null, "share": 0.2, "nitrogen": 0}, "what": "one periodic stack of amorphous SiO₂ and monolayer MoTe₂, with two interfaces", "formula": "Mo12H8O110Si53Te24", "method": "A stack is periodic, with one perfect trigonal prismatic sheet of 12 formula units between the two faces of a film of the insulator. The film was melted and quenched alone by the learned potential PET-MAD, with every mass set to 25 u, and four hydrogens on each face, which extra anions balance (two H₂O in an oxide). Restraints kept it within 21 Å, the anions apart, and each hydrogen on an anion near its face. That potential, with D3's dispersion, laid the sheet on the film and set the stack's height. Then r²SCAN+rVV10 relaxed its atoms for up to about eight steps at Γ, and r²SCAN at one other k-point lined up the sheet and the film's middle by the potentials at their atoms. The insulator's edges are medians over 6 cells of the glass alone, which PET-MAD quenched and r²SCAN relaxed. They are from PBE0 with 1/ε∞ of exact exchange, in one snapshot of PET-MAD's zero-point and 300 K vibrations. The sheet is cut from the 2H crystal, as r²SCAN+rVV10 relaxes that. Its edges are the free sheet's in HSE06, each moved as spin–orbit coupling moves r²SCAN's. The code is our DFT code, but for the crystal, the spin–orbit shifts and the glass's ε∞, which are VASP's.", "check_against_measurements": {"summary": "This method failed its check, against 20 barriers for holes by photoemission on MoS₂ and WS₂ of one or more layers. A change of insulator was 1.31 eV off (root mean square), where 0.5 was allowed and predicting no change gives 1.28. The values were 1.0 eV off, and the worst, one each of TiO₂ and ZnO, 2.5 eV. Three changes of channel on silica were 0.95 eV off, against 0.57. Six conduction edges by internal photoemission were from 0.4 eV too low to 1.4 eV too high. These figures are from before hydrogen was tethered to the anions in the melt. The channel's gap, which the barrier for electrons subtracts, is unchecked, as are the density, the permittivity and the bonds.", "properties": {}}, "caveats": ["The barriers rest on the dipoles of the film's faces, which the potential and the assumed amount of hydrogen set, and the standard errors leave that out. The potential feels no long-range field, and nothing keeps a film unpolarised. So a stack's barriers are for the film's middle, between faces whose own can differ by 2 eV. An insulator that is grown on a sheet may meet it quite differently, and its screening of the sheet's gap isn't included.", "A stack has a gap if r²SCAN gives it over 0.3 eV at its one k-point. The others are averaged in, and the mean is unsound if they are the majority.", "By our own rule, a cell is partly crystallised if its cations' strongest Bragg peak is over half a perfect crystal's. Glassy ones have 0.15 to 0.4 of it, and some lie between.", "The hybrid's gaps of these glasses can miss those of real films by about 2 eV either way. Silica's is 9.9 eV against a measured 8.9 (Afanas'ev and Stesmans, 2000).", "The quick quench leaves defects in some films, such as molecules of water, or silicon with under four anions."], "against_photoemission": "In this design's estimate for four sheets, against channels of more than one layer, the insulator's conduction edge over the channel's valence edge is 0.44 eV below one group's measured value.", "this_stack": {"electron_barrier_ev": 2.638, "hole_barrier_ev": 5.819, "r2scan_gap_at_one_k_point_ev": 1.528}, "mean_of_all_stacks": {"electron_barrier_ev": 2.482, "hole_barrier_ev": 5.974, "percent_with_a_gap": 100.0}, "partly_crystallised": false, "strongest_bragg_peak_of_the_cations": 0.2, "closest_pair_across_without_hydrogen": {"atoms": "Te–O", "angstrom": 3.14}, "hydrogens_on_no_anion": 0, "oxygens_with_two_or_more_hydrogens": 0, "silicons_with_under_four_anions": 0, "quench_ps": 13.8, "structure_from_learned_potential": {"lattice_angstrom": [[12.271, 0.0, 0.0], [-6.135, 10.627, 0.0], [0.0, 0.0, 29.287]], "sites_fractional": [["Mo", 0.1727, 0.6735, 0.0544], ["Te", 0.8396, 0.3386, 0.9932], ["Te", 0.8405, 0.3406, 0.1158], ["Mo", 0.34, 0.0054, 0.0552], ["Te", 0.0067, 0.6737, 0.9926], ["Te", 0.006, 0.6733, 0.1154], ["Mo", 0.1731, 0.1729, 0.0552], ["Te", 0.8404, 0.84, 0.9932], ["Te", 0.8402, 0.8389, 0.116], ["Mo", 0.3397, 0.5063, 0.0545], ["Te", 0.0062, 0.1718, 0.9936], ["Te", 0.0064, 0.1725, 0.1163], ["Mo", 0.5054, 0.8391, 0.0546], ["Te", 0.1724, 0.5065, 0.9935], ["Te", 0.1734, 0.5065, 0.1155], ["Mo", 0.5068, 0.3399, 0.0544], ["Te", 0.1752, 0.0079, 0.994], ["Te", 0.1738, 0.0057, 0.1159], ["Mo", 0.6737, 0.6729, 0.0543], ["Te", 0.3391, 0.3385, 0.9934], ["Te", 0.3406, 0.3401, 0.116], ["Mo", 0.84, 0.0059, 0.055], ["Te", 0.5064, 0.6729, 0.9932], ["Te", 0.5066, 0.6727, 0.1156], ["Mo", 0.6733, 0.1729, 0.0549], ["Te", 0.3397, 0.8399, 0.993], ["Te", 0.3383, 0.8375, 0.116], ["Mo", 0.8402, 0.5065, 0.0541], ["Te", 0.5055, 0.1709, 0.9941], ["Te", 0.5065, 0.1741, 0.1157], ["Mo", 0.0071, 0.8403, 0.0544], ["Te", 0.6731, 0.5055, 0.9926], ["Te", 0.6737, 0.5064, 0.1155], ["Mo", 0.0064, 0.3389, 0.0546], ["Te", 0.6731, 0.0058, 0.9936], ["Te", 0.6722, 0.0054, 0.116], ["Si", 0.4327, 0.8445, 0.4632], ["O", 0.5921, 0.0455, 0.6163], ["Si", 0.5472, 0.1562, 0.8583], ["O", 0.1716, 0.8023, 0.8269], ["O", 0.9276, 0.3643, 0.3717], ["O", 0.0448, 0.1456, 0.5314], ["Si", 0.8491, 0.591, 0.3117], ["O", 0.1883, 0.6615, 0.6636], ["O", 0.5956, 0.932, 0.6907], ["O", 0.2044, 0.7461, 0.5785], ["Si", 0.6853, 0.0076, 0.5076], ["Si", 0.6093, 0.4569, 0.5396], ["O", 0.1027, 0.9378, 0.8901], ["O", 0.1536, 0.4003, 0.6423], ["Si", 0.4054, 0.0203, 0.2517], ["O", 0.5061, 0.3793, 0.5782], ["O", 0.0066, 0.4756, 0.4482], ["O", 0.063, 0.9203, 0.4691], ["O", 0.7305, 0.5089, 0.8568], ["O", 0.6806, 0.2394, 0.345], ["O", 0.2938, 0.6039, 0.5953], ["O", 0.3124, 0.3108, 0.3935], ["O", 0.8684, 0.007, 0.6259], ["O", 0.0318, 0.3276, 0.8233], ["O", 0.2527, 0.0341, 0.4108], ["O", 0.8165, 0.7019, 0.7205], ["Si", 0.6538, 0.3903, 0.4518], ["Si", 0.2753, 0.7922, 0.3201], ["O", 0.5569, 0.5285, 0.5059], ["O", 0.5242, 0.2799, 0.7224], ["O", 0.7699, 0.7397, 0.497], ["Si", 0.1971, 0.2519, 0.5305], ["Si", 0.0176, 0.3616, 0.6634], ["O", 0.916, 0.5704, 0.267], ["Si", 0.0542, 0.4314, 0.4037], ["Si", 0.5188, 0.9832, 0.7891], ["O", 0.6484, 0.775, 0.7385], ["Si", 0.4481, 0.3888, 0.6271], ["O", 0.4444, 0.1166, 0.5735], ["O", 0.1003, 0.1253, 0.425], ["O", 0.3955, 0.8448, 0.7978], ["O", 0.171, 0.5583, 0.382], ["Si", 0.1089, 0.9993, 0.4224], ["O", 0.5683, 0.446, 0.6597], ["O", 0.7537, 0.4646, 0.7087], ["O", 0.1622, 0.3616, 0.899], ["O", 0.0825, 0.0917, 0.6754], ["Si", 0.0229, 0.4522, 0.5015], ["O", 0.4578, 0.0565, 0.3667], ["O", 0.937, 0.7299, 0.8527], ["O", 0.0291, 0.3247, 0.4992], ["Si", 0.551, 0.9104, 0.6386], ["Si", 0.7914, 0.3572, 0.3731], ["Si", 0.3471, 0.2777, 0.8293], ["O", 0.3593, 0.733, 0.337], ["Si", 0.6933, 0.6762, 0.7507], ["O", 0.6003, 0.6702, 0.4294], ["O", 0.3955, 0.5688, 0.3769], ["Si", 0.1045, 0.607, 0.7084], ["O", 0.5858, 0.2655, 0.8173], ["O", 0.702, 0.2706, 0.5843], ["O", 0.5842, 0.909, 0.4709], ["O", 0.4674, 0.2633, 0.3422], ["O", 0.612, 0.2765, 0.8961], ["O", 0.6243, 0.7166, 0.341], ["O", 0.4771, 0.0125, 0.2061], ["Si", 0.133, 0.9405, 0.2459], ["O", 0.9956, 0.6442, 0.7044], ["Si", 0.2951, 0.0772, 0.5712], ["Si", 0.6088, 0.3719, 0.8559], ["Si", 0.7211, 0.7382, 0.2999], ["O", 0.7324, 0.9451, 0.5459], ["O", 0.2178, 0.9596, 0.5378], ["O", 0.091, 0.9658, 0.8114], ["O", 0.1563, 0.5657, 0.518], ["O", 0.7912, 0.7904, 0.5865], ["O", 0.8727, 0.5827, 0.7825], ["O", 0.329, 0.2626, 0.6482], ["Si", 0.4541, 0.3407, 0.3844], ["O", 0.7367, 0.6145, 0.2947], ["Si", 0.2718, 0.7103, 0.6186], ["O", 0.5456, 0.4857, 0.3697], ["Si", 0.2275, 0.119, 0.6647], ["O", 0.7358, 0.6887, 0.8045], ["O", 0.9548, 0.2154, 0.6776], ["Si", 0.1236, 0.0568, 0.857], ["Si", 0.8527, 0.324, 0.5796], ["Si", 0.939, 0.0762, 0.6734], ["O", 0.1858, 0.674, 0.7539], ["O", 0.2758, 0.1886, 0.5498], ["O", 0.3889, 0.9395, 0.443], ["O", 0.2276, 0.0364, 0.6212], ["O", 0.861, 0.8584, 0.3097], ["Si", 0.2475, 0.7394, 0.8023], ["O", 0.2824, 0.0281, 0.2356], ["O", 0.7453, 0.5693, 0.5584], ["O", 0.5138, 0.314, 0.4294], ["Si", 0.583, 0.1284, 0.5751], ["O", 0.9278, 0.3821, 0.6271], ["Si", 0.8176, 0.6281, 0.824], ["Si", 0.2654, 0.4637, 0.6053], ["O", 0.1047, 0.9438, 0.2998], ["Si", 0.124, 0.2913, 0.8494], ["O", 0.6714, 0.7685, 0.2528], ["O", 0.1137, 0.3407, 0.4114], ["O", 0.2553, 0.3348, 0.8208], ["Si", 0.2154, 0.7148, 0.5254], ["O", 0.0968, 0.5951, 0.2112], ["O", 0.2918, 0.0894, 0.7085], ["Si", 0.0941, 0.8564, 0.5113], ["O", 0.2445, 0.3062, 0.4794], ["O", 0.8356, 0.9959, 0.7143], ["O", 0.508, 0.1385, 0.2808], ["Si", 0.1942, 0.2753, 0.4274], ["O", 0.4614, 0.0595, 0.7601], ["O", 0.5912, 0.5257, 0.7435], ["O", 0.1331, 0.7552, 0.4935], ["O", 0.0852, 0.7951, 0.2312], ["Si", 0.8628, 0.5991, 0.7274], ["O", 0.9713, 0.782, 0.5433], ["O", 0.7165, 0.542, 0.4448], ["Si", 0.984, 0.8618, 0.3327], ["Si", 0.3225, 0.6458, 0.3823], ["Si", 0.5316, 0.1777, 0.3344], ["O", 0.0414, 0.4541, 0.7072], ["O", 0.6127, 0.0773, 0.5281], ["Si", 0.0761, 0.8475, 0.8436], ["O", 0.9117, 0.4274, 0.5378], ["O", 0.9546, 0.7186, 0.3362], ["O", 0.8024, 0.479, 0.3476], ["Si", 0.9403, 0.1877, 0.5208], ["O", 0.4019, 0.829, 0.634], ["Si", 0.6857, 0.9212, 0.7283], ["O", 0.6382, 0.9713, 0.7712], ["O", 0.2691, 0.1664, 0.8675], ["Si", 0.6065, 0.426, 0.7097], ["O", 0.8233, 0.1064, 0.4857], ["O", 0.5835, 0.058, 0.8372], ["O", 0.3987, 0.4874, 0.6243], ["O", 0.059, 0.9957, 0.2165], ["O", 0.0116, 0.9181, 0.3828], ["Si", 0.4097, 0.1545, 0.7446], ["O", 0.4061, 0.0611, 0.8761], ["O", 0.0505, 0.1362, 0.8565], ["Si", 0.3355, 0.9698, 0.3974], ["O", 0.7435, 0.3487, 0.4256], ["O", 0.62, 0.8382, 0.6182], ["O", 0.1482, 0.6853, 0.2963], ["O", 0.8787, 0.2089, 0.5669], ["O", 0.3563, 0.2045, 0.7857], ["Si", 0.5429, 0.6128, 0.3794], ["O", 0.6342, 0.3634, 0.5065], ["Si", 0.6602, 0.6241, 0.4685], ["O", 0.3554, 0.8947, 0.2816], ["O", 0.2253, 0.3713, 0.562], ["Si", 0.8208, 0.7197, 0.5464], ["O", 0.3631, 0.7907, 0.5116], ["O", 0.3793, 0.7283, 0.4278], ["O", 0.4795, 0.3798, 0.8533], ["O", 0.2449, 0.8493, 0.3651], ["Si", 0.0613, 0.6619, 0.2519], ["Si", 0.7569, 0.8988, 0.5945], ["O", 0.2275, 0.6198, 0.8331], ["H", 0.091, 0.5162, 0.2188], ["H", 0.5668, 0.0507, 0.2093], ["H", 0.9784, 0.9761, 0.2287], ["H", 0.5845, 0.7468, 0.2529], ["H", 0.0684, 0.4168, 0.8176], ["H", 0.354, 0.0962, 0.8851], ["H", 0.232, 0.3624, 0.9144], ["H", 0.2617, 0.6351, 0.8634]]}, "structure_after_r2scan": {"lattice_angstrom": [[12.271, 0.0, 0.0], [-6.135, 10.627, 0.0], [0.0, 0.0, 29.287]], "sites_fractional": [["Mo", 0.1155, 0.7192, 0.0448], ["Te", 0.784, 0.3862, 0.9837], ["Te", 0.7837, 0.3847, 0.1066], ["Mo", 0.2842, 0.0507, 0.0455], ["Te", 0.9488, 0.7171, 0.9833], ["Te", 0.9501, 0.7182, 0.1073], ["Mo", 0.1158, 0.2219, 0.045], ["Te", 0.7837, 0.8847, 0.9828], ["Te", 0.7826, 0.8843, 0.1064], ["Mo", 0.2856, 0.5517, 0.044], ["Te", 0.9493, 0.2174, 0.9825], ["Te", 0.949, 0.218, 0.1068], ["Mo", 0.4467, 0.8826, 0.0449], ["Te", 0.1161, 0.551, 0.9834], ["Te", 0.1165, 0.5492, 0.1044], ["Mo", 0.4471, 0.3819, 0.0451], ["Te", 0.1155, 0.0527, 0.9855], ["Te", 0.1158, 0.0524, 0.1054], ["Mo", 0.6163, 0.7199, 0.0445], ["Te", 0.2833, 0.3844, 0.9829], ["Te", 0.2832, 0.3863, 0.1066], ["Mo", 0.7862, 0.0516, 0.0445], ["Te", 0.4502, 0.7194, 0.9827], ["Te", 0.4494, 0.7178, 0.1061], ["Mo", 0.6156, 0.2208, 0.0448], ["Te", 0.2819, 0.8842, 0.9833], ["Te", 0.2816, 0.8834, 0.1072], ["Mo", 0.7849, 0.5521, 0.0455], ["Te", 0.4469, 0.2167, 0.984], ["Te", 0.4494, 0.2177, 0.1071], ["Mo", 0.9472, 0.8818, 0.045], ["Te", 0.6158, 0.5501, 0.9842], ["Te", 0.6154, 0.5513, 0.1057], ["Mo", 0.9478, 0.3814, 0.0444], ["Te", 0.6164, 0.0522, 0.9842], ["Te", 0.6175, 0.0519, 0.1046], ["Si", 0.4447, 0.8413, 0.4668], ["O", 0.6046, 0.0386, 0.6225], ["Si", 0.5603, 0.1452, 0.8577], ["O", 0.1919, 0.7856, 0.8298], ["O", 0.9381, 0.3569, 0.3752], ["O", 0.059, 0.1382, 0.5344], ["Si", 0.8574, 0.5838, 0.3163], ["O", 0.2043, 0.6474, 0.6692], ["O", 0.6077, 0.9061, 0.6925], ["O", 0.2128, 0.7316, 0.5831], ["Si", 0.7012, 0.0018, 0.5103], ["Si", 0.6236, 0.4472, 0.5428], ["O", 0.1214, 0.9245, 0.8912], ["O", 0.1684, 0.3864, 0.6444], ["Si", 0.4098, 0.014, 0.2545], ["O", 0.522, 0.3705, 0.582], ["O", 0.0144, 0.4645, 0.4524], ["O", 0.0819, 0.9219, 0.4764], ["O", 0.7429, 0.4962, 0.8628], ["O", 0.6925, 0.2314, 0.3472], ["O", 0.3054, 0.5931, 0.5986], ["O", 0.3211, 0.2997, 0.3954], ["O", 0.8809, 0.9962, 0.6276], ["O", 0.0444, 0.2325, 0.7826], ["O", 0.2627, 0.027, 0.4143], ["O", 0.8396, 0.6924, 0.7265], ["Si", 0.6627, 0.3786, 0.4545], ["Si", 0.2858, 0.7856, 0.3226], ["O", 0.5715, 0.5201, 0.5098], ["O", 0.5399, 0.2729, 0.7244], ["O", 0.786, 0.7292, 0.4998], ["Si", 0.2118, 0.2432, 0.5327], ["Si", 0.0342, 0.3498, 0.6664], ["O", 0.9237, 0.5627, 0.2718], ["Si", 0.0639, 0.4235, 0.4074], ["Si", 0.538, 0.9772, 0.7898], ["O", 0.6695, 0.7655, 0.7442], ["Si", 0.4646, 0.3825, 0.6306], ["O", 0.462, 0.1118, 0.5772], ["O", 0.1093, 0.1169, 0.4282], ["O", 0.4165, 0.8376, 0.797], ["O", 0.1802, 0.5523, 0.3872], ["Si", 0.1199, 0.9917, 0.4277], ["O", 0.5843, 0.4421, 0.6634], ["O", 0.7716, 0.4557, 0.7095], ["O", 0.0872, 0.3479, 0.8641], ["O", 0.0972, 0.0827, 0.6769], ["Si", 0.0372, 0.4454, 0.5053], ["O", 0.4695, 0.052, 0.3702], ["O", 0.9586, 0.7127, 0.8552], ["O", 0.046, 0.3192, 0.5037], ["Si", 0.5627, 0.8991, 0.641], ["Si", 0.801, 0.3483, 0.3761], ["Si", 0.3594, 0.2689, 0.8328], ["O", 0.3669, 0.7231, 0.3402], ["Si", 0.7157, 0.6674, 0.7563], ["O", 0.612, 0.6617, 0.4336], ["O", 0.4026, 0.5603, 0.3833], ["Si", 0.1245, 0.5908, 0.7151], ["O", 0.603, 0.2604, 0.8185], ["O", 0.7186, 0.2634, 0.5891], ["O", 0.5968, 0.9052, 0.474], ["O", 0.4815, 0.258, 0.3446], ["O", 0.6166, 0.2575, 0.8976], ["O", 0.6266, 0.7065, 0.3447], ["O", 0.4624, 0.0047, 0.2052], ["Si", 0.1371, 0.9414, 0.2542], ["O", 0.0159, 0.6282, 0.7129], ["Si", 0.3124, 0.0704, 0.5745], ["Si", 0.6199, 0.36, 0.8594], ["Si", 0.73, 0.7326, 0.3054], ["O", 0.7557, 0.9394, 0.546], ["O", 0.2361, 0.9484, 0.5431], ["O", 0.1101, 0.9472, 0.8124], ["O", 0.1723, 0.5593, 0.5202], ["O", 0.8002, 0.7776, 0.5892], ["O", 0.8766, 0.5566, 0.7872], ["O", 0.344, 0.2567, 0.6512], ["Si", 0.4641, 0.3317, 0.387], ["O", 0.7445, 0.608, 0.3005], ["Si", 0.2829, 0.698, 0.6229], ["O", 0.5535, 0.4778, 0.3739], ["Si", 0.2436, 0.1127, 0.6678], ["O", 0.756, 0.6782, 0.81], ["O", 0.9667, 0.2027, 0.6791], ["Si", 0.1389, 0.0412, 0.8573], ["Si", 0.8694, 0.3175, 0.584], ["Si", 0.9531, 0.0642, 0.6752], ["O", 0.2061, 0.6487, 0.761], ["O", 0.2898, 0.1784, 0.5517], ["O", 0.4012, 0.9368, 0.4468], ["O", 0.2456, 0.031, 0.6245], ["O", 0.8661, 0.8508, 0.3196], ["Si", 0.2734, 0.7266, 0.8074], ["O", 0.2867, 0.0273, 0.2455], ["O", 0.7611, 0.5588, 0.5611], ["O", 0.5221, 0.3045, 0.4326], ["Si", 0.5992, 0.1212, 0.5803], ["O", 0.946, 0.3759, 0.6313], ["Si", 0.8331, 0.6119, 0.8294], ["Si", 0.2812, 0.4542, 0.6079], ["O", 0.1109, 0.943, 0.3088], ["Si", 0.1147, 0.2587, 0.8311], ["O", 0.6943, 0.7725, 0.2576], ["O", 0.1245, 0.3333, 0.4148], ["O", 0.2683, 0.3264, 0.8242], ["Si", 0.2286, 0.7075, 0.5293], ["O", 0.1044, 0.6061, 0.2122], ["O", 0.3075, 0.0836, 0.7116], ["Si", 0.1097, 0.8502, 0.5165], ["O", 0.2581, 0.2974, 0.4816], ["O", 0.851, 0.9823, 0.7155], ["O", 0.5196, 0.1298, 0.2832], ["Si", 0.2048, 0.2667, 0.4297], ["O", 0.4789, 0.0539, 0.7616], ["O", 0.6129, 0.5176, 0.7476], ["O", 0.1449, 0.7471, 0.4978], ["O", 0.0852, 0.7954, 0.24], ["Si", 0.8795, 0.5843, 0.7327], ["O", 0.9862, 0.7751, 0.5482], ["O", 0.7269, 0.5306, 0.4477], ["Si", 0.9904, 0.8535, 0.3402], ["Si", 0.3316, 0.6399, 0.3864], ["Si", 0.5434, 0.17, 0.3363], ["O", 0.0612, 0.437, 0.7122], ["O", 0.6287, 0.0676, 0.5341], ["Si", 0.0965, 0.8319, 0.846], ["O", 0.9282, 0.4214, 0.5425], ["O", 0.9635, 0.7108, 0.3409], ["O", 0.8105, 0.4712, 0.3523], ["Si", 0.9549, 0.1813, 0.5242], ["O", 0.4132, 0.8193, 0.6365], ["Si", 0.7026, 0.9082, 0.7308], ["O", 0.6585, 0.9683, 0.7711], ["O", 0.2822, 0.1529, 0.8686], ["Si", 0.625, 0.4189, 0.7126], ["O", 0.8376, 0.1053, 0.4884], ["O", 0.6046, 0.0524, 0.8372], ["O", 0.4155, 0.4813, 0.6268], ["O", 0.069, 0.0011, 0.2246], ["O", 0.016, 0.9003, 0.3918], ["Si", 0.4262, 0.149, 0.7476], ["O", 0.4165, 0.0435, 0.8705], ["O", 0.0628, 0.1169, 0.8532], ["Si", 0.347, 0.9643, 0.4005], ["O", 0.7512, 0.3354, 0.4286], ["O", 0.6297, 0.8317, 0.6155], ["O", 0.1572, 0.6806, 0.2994], ["O", 0.8942, 0.202, 0.5708], ["O", 0.3728, 0.2006, 0.7879], ["Si", 0.5502, 0.6043, 0.3839], ["O", 0.6453, 0.3521, 0.5094], ["Si", 0.6734, 0.6145, 0.4717], ["O", 0.3671, 0.8888, 0.2847], ["O", 0.2434, 0.3635, 0.5642], ["Si", 0.835, 0.7095, 0.5495], ["O", 0.3763, 0.7874, 0.5157], ["O", 0.3899, 0.7256, 0.4313], ["O", 0.4924, 0.3705, 0.8563], ["O", 0.258, 0.843, 0.3687], ["Si", 0.0675, 0.6609, 0.2559], ["Si", 0.7703, 0.8897, 0.5955], ["O", 0.2731, 0.6226, 0.8422], ["H", 0.075, 0.5177, 0.2099], ["H", 0.5495, 0.0299, 0.201], ["H", 0.9798, 0.9662, 0.2281], ["H", 0.6112, 0.7231, 0.2454], ["H", 0.0382, 0.2977, 0.7666], ["H", 0.3657, 0.0759, 0.8836], ["H", 0.1606, 0.4262, 0.8717], ["H", 0.3333, 0.6553, 0.8668]]}, "definitions": "The barrier for holes is the channel's valence edge less the insulator's, and that for electrons is the insulator's conduction edge less the channel's. By our own rule, the glass's valence edge passes over one filled level for every 20 anions, which in oxides usually puts it 0.2 to 0.7 eV under the highest, and with nitrogen can put it further. Its conduction edge passes over up to as many empty levels that are spread over fewer than ten atoms.", "run_times": ["r²SCAN and HSE06 on the channel in our DFT code, 2 runs (3 to 12 atoms): 17 to 235 s each on 16 vCPUs (AMD EPYC, Intel Xeon).", "melt, quench and vibrations of the glass with PET-MAD, 6 runs (117 atoms): 2,438 to 2,602 s each on 4 vCPUs (AMD EPYC).", "r²SCAN relaxation of the glass in our DFT code, 6 runs (117 atoms): 114 to 294 s each on 16 vCPUs (AMD EPYC, Intel Xeon).", "levels of the glass in our DFT code, once with HSE06 and twice with dielectric-dependent PBE0, 6 runs (117 atoms): 205 to 374 s each on 16 vCPUs (AMD EPYC, Intel Xeon).", "melt and quench of the film with PET-MAD, 16 runs (171 atoms): 975 to 2,880 s each on 4 vCPUs (AMD EPYC, Intel Xeon).", "relaxation of the sheet on the film with PET-MAD and D3, 16 runs (207 atoms): 153 to 1,150 s each on 4 vCPUs (AMD EPYC, Intel Xeon).", "r²SCAN+rVV10 relaxation of the stack in our DFT code, 16 runs (207 atoms): 90 to 247 s each on 16 vCPUs (AMD EPYC, Intel Xeon)."]}